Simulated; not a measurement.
{"formula": "Ce2SeS2", "space_group": "Immm", "property": "magnetic ground state among collinear orders", "method": {"name": "r²SCAN+rVV10", "program": "dft", "known_error": "On compounds of Ce, Yb and the actinides in our tests, it told rightly whether a magnet has a net moment or is an antiferromagnet in 29 of 41, and gave moments to 30 of 43 that have no magnetic order. Its competing phases and elements may have used any of our builds. Put on one zero, their energies agreed within 0.13 meV per atom in nine of ten, but about one magnetic run in fifty ended in another state."}, "notes": ["The moments are spins alone, and a site's is that within a sphere whose radius is about 0.4 of its atom's shortest bond.", "r²SCAN leaves the 4f electron of trivalent Ce at the Fermi level, which can make an insulator a metal. A partly filled 4f shell has several states in r²SCAN, and a calculation can end in one that is up to 0.1 eV per atom above the lowest.", "Beside the open 4f shell of trivalent Ce, Eu or Yb, the gap in r²SCAN+rVV10 usually opens at the 4f levels, and was 4 to 8 times too narrow in our tests on five oxides.", "The moment on Ce is the spin alone, without the orbital moment, which opposes the spin and is usually larger."], "caution": "Some of these results are doubtful; see the notes after them.", "structure": {"cell": {"a": 4.259, "b": 5.523, "c": 13.491}, "sites": [["Ce", "4i", 0, 0, 0.1572], ["Se", "2b", 0, 0.5, 0.5], ["S", "4j", 0.5, 0, 0.2961]], "relaxed_in": "r²SCAN+rVV10", "starting_structure": "a calculated one from the Alexandria database"}, "values": {"magnetic_order": "antiferromagnetic", "kind_of_order_is_decided_in_this_method": false, "net_moment_μB_per_formula_unit": 0.0, "site_moments_μB": {"Ce": [1.0, -1.0]}, "list_of_orders": [{"order": "the ground state's order (spins opposed in none of the Ce–Ce pairs at 4.24 Å, all at 4.26 Å, half at 4.29 Å, none at 5.52 Å and all at 6.01 Å)", "energy_meV_per_magnetic_atom": -183}, {"order": "spins opposed in all of the Ce–Ce pairs at 4.24 Å, all at 4.26 Å, half at 4.29 Å, none at 5.52 Å and none at 6.01 Å", "energy_meV_per_magnetic_atom": -182}, {"order": "spins opposed in none of the Ce–Ce pairs at 4.24 Å, none at 4.26 Å, half at 4.29 Å, all at 5.52 Å and none at 6.01 Å", "energy_meV_per_magnetic_atom": -182}, {"order": "spins opposed in none of the Ce–Ce pairs at 4.24 Å, all at 4.26 Å, half at 4.29 Å, all at 5.52 Å and all at 6.01 Å", "energy_meV_per_magnetic_atom": -116}, {"order": "parallel spins", "energy_meV_per_magnetic_atom": 0}]}, "ground_state": {"method": "r²SCAN+rVV10", "program": "dft", "energy_above_hull_meV_per_atom": 84}, "notes_on_the_results": {"notes": ["By their coarse meshes of k-points, the list's energies can be several meV off.", "The magnetic order is undecided, since the lowest states are too close to rank with confidence. One of them has a net moment of 2.0 μB per formula unit, and the values are for another. Spins are parallel out to 4.24 Å, and opposed in all of the Ce–Ce pairs at 4.26 Å and in half at 4.29 Å. The spins form (101) layers 1.3 to 2.8 Å apart, two up and two down. The pairs that Se or S bridges at over 140° are Ce–S–Ce at 5.52 Å (154°), all parallel; and Ce–Se–Ce at 6.01 Å (180°), all opposed.", "This is the lowest state found from 11 collinear starts. The list's distances and energies, per Ce, are from rougher runs with fewer k-points, on the structure relaxed from parallel spins. With the full k-points, and relaxed only where that promised a gain, this state lies 0.6 meV per Ce below parallel spins. Relaxing this order promised next to no gain, so its structure is the one to which the parallel start relaxed. The list leaves out further states, from −116 up.", "The list's differences are far larger than the final runs', so its states probably have other fillings of the orbitals, and those differences aren't couplings of the spins."]}}